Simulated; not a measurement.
{"formula": "C28H32ClCuN8S4", "space_group": "I-4", "property": "orbital make-up of the electronic states", "method": {"name": "r²SCAN+rVV10, with Löwdin's projections of the states", "program": "our DFT code", "known_error": "In our tests on 61 crystals, our DFT code and VASP agreed within 0.05 eV on a centre and 1 point on a share nine times in ten, but another choice of orbitals often changes a share by 10 to 60% of itself, and typically moves a centre by 0.1 eV, or by 0.3 for an early metal's d and 0.7 for a metal's p."}, "notes": ["Our DFT code projects the states on free atoms' orbitals, made orthogonal by Löwdin's method, and our own script averages over energy, so counts and shares are approximate.", "A shell's centre is the mean energy of the middle 80% of its filled states, over all its element's atoms, and its marks are the means around their 10% and 90% points. Its count includes its share of the bonds, so a formally empty shell has one too.", "Energies are from the valence-band top, and states are counted down to −12 eV. A shell may have gaps between its marks, so its centre is a mean and needn't be a level. Weight in a distant band can pull a mark far out, and the centre too.", "The shares of the highest filled and the lowest empty state are means over any states that are degenerate with them. Those within 0.3 eV can differ, since a flatter band nearby can outweigh that state.", "The rest of the states lies in shells that aren't named, such as most elements' outer s, or in no orbital, as between the atoms. Most metals' empty p shells aren't projected on, so their neighbours' counts and shares take in part of that weight.", "The remaining notes are on the crystal's structure and ground state.", "r²SCAN+rVV10 puts Cu's and Ag's filled d levels too high, so such a compound's gap is typically 0.6 to 1.1 eV too narrow, and can close."], "caution": "Some of these results are doubtful; see the notes after them.", "structure": {"cell": {"a": 11.252, "c": 12.673}, "sites": [["N", "8g", 0.0558, 0.1465, 0.7885], ["N", "8g", 0.1337, 0.7414, 0.2421], ["H", "8g", 0.0134, 0.8908, 0.8292], ["H", "8g", 0.0481, 0.628, 0.4348], ["H", "8g", 0.0551, 0.6152, 0.9523], ["H", "8g", 0.0907, 0.6624, 0.2309], ["H", "8g", 0.1153, 0.9094, 0.6567], ["H", "8g", 0.1674, 0.8041, 0.4926], ["H", "8g", 0.1915, 0.7472, 0.3028], ["H", "8g", 0.1576, 0.3481, 0.7187], ["Cu", "2a", 0, 0, 0], ["C", "8g", 0.0278, 0.6736, 0.508], ["C", "8g", 0.0276, 0.2101, 0.6955], ["C", "8g", 0.0658, 0.8311, 0.6329], ["C", "8g", 0.0642, 0.3679, 0.5716], ["C", "8g", 0.094, 0.7718, 0.54], ["C", "8g", 0.1002, 0.8368, 0.1885], ["C", "8g", 0.0905, 0.3118, 0.6664], ["S", "8g", 0.0054, 0.1755, 0.0914], ["Cl", "2c", 0, 0.5, 0.25]], "relaxed_in": "r²SCAN+rVV10", "starting_structure": "a measured one from the Crystallography Open Database"}, "values": {"filled_shells": {"N 2p": {"electrons_per_atom": 3.7, "centre_eV": -6.75, "lower_mark_eV": -10.9, "upper_mark_eV": -2.0}, "H 1s": {"electrons_per_atom": 0.6, "centre_eV": -7.3, "lower_mark_eV": -10.9, "upper_mark_eV": -4.3}, "Cu 3d": {"electrons_per_atom": 9.8, "centre_eV": -1.2, "lower_mark_eV": -2.7, "upper_mark_eV": -0.1}, "C 2p": {"electrons_per_atom": 2.7, "centre_eV": -5.75, "lower_mark_eV": -10.3, "upper_mark_eV": -2.1}, "S 3p": {"electrons_per_atom": 4.4, "centre_eV": -2.74, "lower_mark_eV": -5.9, "upper_mark_eV": -0.3}, "Cl 3p": {"electrons_per_atom": 5.6, "centre_eV": -2.34, "lower_mark_eV": -3.0, "upper_mark_eV": -2.1}}, "shares_within_0.3_eV_of_the_valence_band_top_percent": {"Cu 3d": 52, "S 3p": 37, "N 2p": 4, "C 2p": 3, "H 1s": 1, "the rest": 4}, "shares_within_0.3_eV_of_the_conduction_band_bottom_percent": {"C 2p": 75, "N 2p": 8, "S 3p": 5, "H 1s": 2, "the rest": 9}, "shares_of_the_highest_filled_state_percent": {"Cu 3d": 51, "S 3p": 32, "N 2p": 6, "C 2p": 4, "H 1s": 1, "the rest": 5}, "shares_of_the_lowest_empty_state_percent": {"C 2p": 75, "N 2p": 7, "S 3p": 6, "H 1s": 2, "Cu 3d": 1, "the rest": 9}}, "ground_state": {"method": "r²SCAN+rVV10", "program": "our DFT code", "energy_above_hull_meV_per_atom": 162, "magnetic_order": "none"}, "notes_on_the_results": {"notes": ["What a shell has below the lowest energy that is counted, as in the 2s bands of N, O and F, is left out, so its count can be short. That limit may run through a band here, so the marks and centres of N 2p, H 1s and C 2p may depend on it.", "The remaining notes are on the crystal's structure and ground state.", "Its volume ends 5% smaller than in the measured structure from which it began. The calculation leaves out thermal and zero-point expansion."]}, "run_times": {"this_property": ["Our DFT code, r²SCAN+rVV10 single point with density of states (74 atoms, 4×4×4 k-mesh, 7×7×7 k-mesh for the density of states): 2.1 min on 16 vCPUs (AMD EPYC)."]}}